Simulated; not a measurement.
{"formula": "Mg2Cr2O7", "space_group": "C2/m", "property": "magnetic ground state among collinear orders", "method": {"name": "r²SCAN+U (U = 1 eV on Cr)", "program": "dft", "known_error": "On oxides and halides with a U in our tests, it told rightly whether a magnet has a net moment or is an antiferromagnet in 158 of 184, missed measured ordered moments by 0.3 μB on average, and gave an order to 10 of 11 that really have none. Its competing phases and elements may have used any of our builds. Put on one zero, their energies agreed within 0.13 meV per atom in nine of ten, but about one magnetic run in fifty ended in another state."}, "notes": ["The moments are spins alone, and a site's is that within a sphere whose radius is about 0.4 of its atom's shortest bond.", "A label such as O1 counts that element's sites, in the structure's order."], "caution": "Some of these results are doubtful; see the notes after them.", "structure": {"cell": {"a": 6.11, "b": 8.727, "c": 4.923, "beta": 100.75}, "sites": [["Mg", "4g", 0, 0.316, 0], ["Cr", "4i", 0.251, 0, 0.3893], ["O", "2c", 0, 0, 0.5], ["O", "4i", 0.4227, 0, 0.7191], ["O", "8j", 0.2257, 0.1637, 0.2031]], "relaxed_in": "r²SCAN+U (U = 1 eV on Cr)", "starting_structure": "a calculated one from the Alexandria database"}, "values": {"magnetic_order": "ferromagnetic", "kind_of_order_is_decided_in_this_method": false, "net_moment_μB_per_formula_unit": 2.0, "magnetisation_T": 0.18, "site_moments_μB": {"Cr": 0.9, "O1": -0.22}, "list_of_orders": [{"order": "parallel spins", "energy_meV_per_magnetic_atom": 0}, {"order": "spins opposed in none of the Cr–Cr pairs at 3.03 Å, none at 3.44 Å, none at 4.44 Å and all at 4.50 Å", "energy_meV_per_magnetic_atom": 1.1}, {"order": "spins opposed in none of the Cr–Cr pairs at 3.03 Å, none at 3.44 Å, all at 4.44 Å and none at 4.50 Å", "energy_meV_per_magnetic_atom": 1.8}, {"order": "spins opposed in none of the Cr–Cr pairs at 3.03 Å, none at 3.44 Å, all at 4.44 Å and all at 4.50 Å", "energy_meV_per_magnetic_atom": 2.4}, {"order": "spins opposed in none of the Cr–Cr pairs at 3.03 Å, all at 3.44 Å, none at 4.44 Å and half at 4.50 Å", "energy_meV_per_magnetic_atom": 169}]}, "ground_state": {"method": "r²SCAN+U", "program": "dft", "energy_above_hull_meV_per_atom": 80}, "notes_on_the_results": {"notes": ["By their coarse meshes of k-points, the list's energies can be several meV off.", "Another structure of this formula, one built by analogy with a form of Mg₂V₂O₇, in space group P-1, lies 33 meV per atom below the crystal.", "The magnetic order is undecided, since the lowest states are too close to rank with confidence. The values are for one of them. The pairs that O bridges at over 140° are Cr–O–Cr at 3.44 Å (180°).", "This is the lowest state found from 21 collinear starts. The list's distances and energies, per Cr, are from rougher runs with fewer k-points, on the structure relaxed from parallel spins. In the rougher runs, an opposed order at +2.4 meV per Cr has a gap in r²SCAN+U that is 0.27 eV wider than parallel spins'. The list leaves out further states, from +3.8 up.", "The electrons with a U may settle in several states, and this is the lowest that a search found in this cell.", "In our tests on oxides of tetravalent or pentavalent Cr, so narrow a gap in r²SCAN with a U was typically a quarter of HSE06's. So it may be several times too narrow, though the only one that we could set against measurement was too wide."]}}